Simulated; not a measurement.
{"series": "Guests put into the same voids of amorphous W₂C, in which only the guest changes", "guest": "Re", "host": "amorphous W₂C", "what": "One extra Re atom, put in turn into each cell's roomiest void and the roomiest that lies 4.5 Å or more from that, and the lowest way that was found out of the place in which it comes to rest. That can be the site of a host atom, which it has pushed away. These are single hops, often uphill or with neighbours moving too, and not a path across the film.", "method": "Plane-wave PAW DFT in our DFT code, in neutral cells at the host's own lattice, with a Gaussian smearing of 0.1 eV and no vibrational terms. r²SCAN relaxed the atoms to about 0.025 eV/Å, and ran climbing-image elastic bands to 0.06, at the one k-point (¼, ¼, ¼) and without the program's default test that a top has only one unstable direction. Its energies are single points with a search for lower electronic states, on a shifted 2×2×2 mesh, with a smooth cutoff centred on 510 eV, and are extrapolated to no smearing. PBEsol and RPBE have the same structures, scaled to the host's volume in that functional, with no relaxation or search of their own, so a very low barrier can come out negative. They start from r²SCAN's state, or for a foreign guest from V to Ni afresh, with a moment on it.", "search": "The learned potential PET-MAD-S 1.6 let the guest fall, up to six times, to any lower state that it found within 2 Å or behind a barrier under 0.3 eV. It then pulled it in up to 16 directions until it rested in a well 2 Å or more away, and relaxed up to six of those paths. r²SCAN ran up to four of the lowest. From r²SCAN's start, another learned potential then made bands to up to 32 points around the guest, and r²SCAN ran up to three of the lowest. Where r²SCAN met a lower start, both searches proposed again from there, for up to six rounds in all. r²SCAN's lowest band from the last start that moves the guest 1.8 Å or more is given, with any that ends in a well preferred.", "definitions": "The solution energy is the cell's with the guest, less the host's and that of an atom of the guest's element. Where the host relaxed to a lower state once the guest was taken out, that state is the reference (host_settled_by_eV). The barrier is the path's top over its start, and the top over the element is the sum of those two. Any settling of the glass along the path counts in its top and end. Where the guest's resting place includes the chief moves of a still lower state, which the same cell reached once a guest was taken out in another run, that one is the reference (host_settled_in_another_run_by_eV). An element's reference is its crystal, relaxed in each functional: hexagonal close-packed Re. A rate is (kT/h) exp(−barrier/kT), with that prefactor assumed, for a guest that is already at the start. It ignores the hop back, and so is no rate of diffusion. Neighbours lie within 0.45 Å of the sum of the two covalent radii. Charges and volumes are Bader's, and are null where the program warned of unstable basins at or beside the guest, and for Be, whose charges proved erratic. Moments are Hirshfeld's, and in a host that is otherwise no magnet a small one on the cell alone may be an artefact. atoms_near lists those within 3.6 Å of the guest, by their x, y and z from it in Å. band is at the one k-point, and gives each image's distance of the guest from its start in Å, and its energy in eV. Of the other bands, an unfinished one was usually stopped as too high, so its top is no saddle, and one to no well ends under 0.05 eV below its top. band's_warnings are the program's own codes. estimated_change_at_a_relaxed_volume_eV comes from the pressures and the bulk modulus, and isn't included in any value.", "lab_check": "This missed its check. It rests on three loose measurements of Cu's activation energy, with a mark of 25% on average. The last probably includes the energy of solution, and our mean top over the element is 58% under it. We found no value that we could use for amorphous Ta–N, Ta–Si–N, Ti–Si–N, W–N or a carbide. In 32 scored cases in metallic glasses the same barrier was on average 53% off, and too low in all. So these single hops' barriers and rates shouldn't be taken for those of long-range diffusion. No solution energy was checked.", "known_errors": "Sites differ, so in nitrides and carbides a case's mean solution energy has a standard error of about 0.24 eV (34% of its typical size), and its mean barrier one of 0.23 eV (18%). In other hosts those are 0.16 eV (26%) and 0.18 eV (16%). A missed path leaves a barrier too high, and a missed site leaves a solution energy too high and usually its barrier too low. A settling of the glass that no run exposed counts as binding, and leaves a solution energy too low. The later rounds of the search lowered the first round's top by over 0.1 eV in 161 of 791 voids. In 5% of hops the motion across the top is chiefly the host's, so the barrier of the guest's own step may differ. In 15 cases, a search twice as hard from another seed moved 90 solution energies by a mean of 0.24 eV (31% of their mean size): 22 down and 14 up by over 0.1 eV, and at worst by 2.0. It moved 88 barriers by a mean of 0.29 eV (22% of their mean size): 22 down and 24 up by over 0.1 eV, and at worst by 2.5. It moved those 15 cases' mean barriers by a mean of 0.16 eV (12% of their mean size). Going from the one k-point to the mesh moved 1309 barriers of voids and vacancies by a mean of 0.05 eV (5% of their mean size), and a 3×3×3 mesh then moved 16 voids' barriers by a mean of 0.02 eV (1% of their mean size). VASP's r²SCAN, on the same structures, differed from 23 barriers by a mean of 0.005 eV (0.5% of their mean size). The test of a top's order left 13 voids' barriers unchanged, 12 of them in metallic glasses. Three more, in trial cells of nitrides, gave no comparison, as the repeat found a lower start. No larger cell was tried.", "the_host": {"cells": "3 periodic cells with no surface, chosen from four or five for a low energy and no strong Bragg peak, though so small a cell can be partly ordered or demixed. Learned potentials quenched them from the melt (NEP89, under 1 GPa, at about 200 and 800 K/ps). The learned PET-MAD-S 1.6 annealed each briefly and kept whichever of 510 or more local disturbances, swaps of unlike atoms among them, lowered it, and r²SCAN relaxed it to about zero stress. Such a glass can still settle further, and a deposited film can be more porous, less pure or crystalline.", "atoms_in_a_cell": {"C": 36, "W": 72}, "in_r²SCAN_without_spin": {"density_g_cm3": 16.52, "one_cell's_rough_bulk_modulus_GPa": 310, "states_at_the_Fermi_level_per_eV_and_atom": 0.44, "mean_Bader_charges_e": {"C": -1.6, "W": 0.8}}}, "over_the_voids": {"solution_energy_eV": {"count": 6, "mean": {"r²SCAN": 0.65, "PBEsol": 0.45, "RPBE": 0.63}, "r²SCAN's_range": [1.75], "r²SCAN's_standard_error": 0.37, "methods'_agreement_beyond_0.05_eV": {"on_each_member's_sign": {"agree": 5, "disagree": 1}, "on_each_pair's_order": {"agree": 13, "disagree": 0, "too_close_to_tell": 2}}}, "barrier_eV": {"count": 6, "mean": {"r²SCAN": 2.19, "PBEsol": 2.36, "RPBE": 2.15}, "r²SCAN's_range": [3.29], "r²SCAN's_standard_error": 0.37, "methods'_agreement_beyond_0.05_eV": {"on_each_member's_sign": {"agree": 6, "disagree": 0}, "on_each_pair's_order": {"agree": 15, "disagree": 0}}}, "top_over_the_element_eV": {"count": 6, "mean": {"r²SCAN": 2.84, "PBEsol": 2.81, "RPBE": 2.78}, "r²SCAN's_range": [2.03, 3.55], "r²SCAN's_standard_error": 0.21, "methods'_agreement_beyond_0.05_eV": {"on_each_member's_sign": {"agree": 6, "disagree": 0}, "on_each_pair's_order": {"agree": 14, "disagree": 0, "too_close_to_tell": 1}}}}, "voids": [{"cell": 1, "solution_energy_eV": {"r²SCAN": 1.73, "PBEsol": 1.59, "RPBE": 1.72}, "barrier_eV": {"r²SCAN": 1.37, "PBEsol": 1.37, "RPBE": 1.3}, "top_over_the_element_eV": {"r²SCAN": 3.1, "PBEsol": 2.96, "RPBE": 3.01}, "end_over_start_eV": {"r²SCAN": 1.29, "PBEsol": 1.33, "RPBE": 1.21}, "log10_of_the_hop's_rate_per_s": {"100 °C": {"r²SCAN": -5.6, "PBEsol": -5.6, "RPBE": -4.6, "spread": 1.0}, "400 °C": {"r²SCAN": 2.9, "PBEsol": 2.9, "RPBE": 3.4, "spread": 0.5}}, "host_settled_in_another_run_by_eV": {"r²SCAN": 0.63}, "in_r²SCAN": {"start's_distance_from_the_void_Å": 1.4, "at_the_start": {"neighbours": {"C": {"count": 3, "shortest_Å": 2.15, "mean_Å": 2.2}, "W": {"count": 10, "shortest_Å": 2.52, "mean_Å": 2.93}}, "charge_e": 0.15, "volume_Å³": 15.2, "moment_μB": 0.0}, "host_atoms_displaced_over_1_Å_at_the_start": {"C": 2, "W": 1}, "rise_in_the_cell's_pressure_on_insertion_GPa": 2.37, "estimated_change_at_a_relaxed_volume_eV": {"solution_energy": -0.06, "barrier": -0.05}, "at_the_top": {"neighbours": {"C": {"count": 3, "shortest_Å": 1.99, "mean_Å": 2.13}, "W": {"count": 11, "shortest_Å": 2.54, "mean_Å": 2.93}}, "charge_e": 0.16, "volume_Å³": 14.8, "moment_μB": 0.0}, "moving_most_across_the_top": "W, 2.6 Å from the guest", "at_the_end": {"neighbours": {"C": {"count": 3, "shortest_Å": 1.98, "mean_Å": 2.12}, "W": {"count": 11, "shortest_Å": 2.56, "mean_Å": 2.95}}, "charge_e": 0.19, "volume_Å³": 14.8, "moment_μB": 0.0}, "jump_Å": 2.07, "neighbours_left_behind": 4, "other_atoms_that_moved_over_1_Å": ["W 1.4", "C 1.3", "W 1.3", "C 1.1"], "band": [[0.0, 0.0], [0.6, 0.7], [1.1, 0.59], [1.4, 0.09], [1.4, 0.19], [1.4, 0.33], [1.5, 0.1], [1.7, 0.36], [1.7, 0.9], [1.9, 1.37], [2.1, 1.27]], "other_bands'_tops_eV": ["1.69", "3.18 (unfinished)", "3.19 (unfinished)"], "moved_with_spin": false, "rise_in_the_cell's_pressure_from_start_to_top_GPa": 0.77}}, {"cell": 1, "doubts": ["Some of these results are doubtful; see the notes after them."], "solution_energy_eV": {"r²SCAN": 1.75, "PBEsol": 1.42, "RPBE": 1.6}, "end_over_start_eV": {"PBEsol": 0.79}, "log10_of_the_hop's_rate_per_s": {"100 °C": {"r²SCAN": -1.0, "PBEsol": -3.1, "RPBE": -1.4, "spread": 2.1}, "400 °C": {"r²SCAN": 5.4, "PBEsol": 4.3, "RPBE": 5.2, "spread": 1.1}}, "host_settled_by_eV": {"r²SCAN": 0.73}, "in_r²SCAN": {"start's_distance_from_the_void_Å": 1.0, "at_the_start": {"neighbours": {"C": {"count": 2, "shortest_Å": 2.04, "mean_Å": 2.12}, "W": {"count": 10, "shortest_Å": 2.48, "mean_Å": 2.78}}, "charge_e": -0.15, "volume_Å³": 15.3, "moment_μB": 0.0}, "host_atoms_displaced_over_1_Å_at_the_start": {}, "rise_in_the_cell's_pressure_on_insertion_GPa": 2.36, "estimated_change_at_a_relaxed_volume_eV": {"solution_energy": -0.08, "barrier": -0.03}, "at_the_top": {"neighbours": {"C": {"count": 3, "shortest_Å": 2.05, "mean_Å": 2.13}, "W": {"count": 10, "shortest_Å": 2.61, "mean_Å": 2.97}}, "charge_e": 0.39, "volume_Å³": 14.9, "moment_μB": 0.0, "atoms_near": "C 0.46 1.94 -0.49; C -1.21 -1.18 1.20; C 1.47 -1.71 -0.18; W 2.29 1.20 0.40; W -0.80 1.33 -2.11; W -0.48 -2.58 -0.17; W 1.15 -1.22 -2.31; W -1.47 2.48 0.32; W -1.98 0.53 2.08; W 0.66 1.21 2.58; C 1.49 -0.85 2.79; W -1.78 -1.59 -2.31; C -0.48 -0.33 -3.35; W 2.10 1.79 -2.01; W -3.25 0.59 -1.18"}, "moving_most_across_the_top": "W, 2.6 Å from the guest", "at_the_end": {"neighbours": {"C": {"count": 3, "shortest_Å": 2.02, "mean_Å": 2.08}, "W": {"count": 11, "shortest_Å": 2.69, "mean_Å": 3.03}}, "charge_e": 0.55, "volume_Å³": 14.8, "moment_μB": 0.0}, "jump_Å": 2.64, "neighbours_left_behind": 6, "other_atoms_that_moved_over_1_Å": ["W 2.4"], "band": [[0.0, 0.0], [0.2, 0.3], [0.8, 0.59], [1.2, 0.66], [1.3, 0.91], [1.5, 0.33], [1.7, 0.19], [2.0, 0.41], [2.3], [2.5, 0.87], [2.6, 0.79]], "other_bands'_tops_eV": ["1.16", "1.46 (unfinished)", "1.48 (unfinished)", "2.75 (unfinished)", "3.23 (unfinished)"], "moved_with_spin": false, "rise_in_the_cell's_pressure_from_start_to_top_GPa": 0.42}, "notes_on_the_results": {"doubts": ["The host settled by 0.7 eV around this guest, so its cell is no longer quite the one that other guests met."]}}, {"cell": 2, "doubts": ["Some of these results are doubtful; see the notes after them."], "barrier_eV": {"r²SCAN": 3.02, "PBEsol": 3.25, "RPBE": 2.93}, "end_over_start_eV": {"r²SCAN": 2.88, "PBEsol": 3.07, "RPBE": 2.82}, "log10_of_the_hop's_rate_per_s": {"100 °C": {"r²SCAN": -27.9, "PBEsol": -31.1, "RPBE": -26.6, "spread": 4.5}, "400 °C": {"r²SCAN": -9.5, "PBEsol": -11.2, "RPBE": -8.8, "spread": 2.4}}, "in_r²SCAN": {"start's_distance_from_the_void_Å": 1.8, "at_the_start": {"neighbours": {"C": {"count": 3, "shortest_Å": 2.08, "mean_Å": 2.2}, "W": {"count": 11, "shortest_Å": 2.53, "mean_Å": 2.91}}, "charge_e": 0.1, "volume_Å³": 15.1, "moment_μB": 0.0}, "host_atoms_displaced_over_1_Å_at_the_start": {"C": 6, "W": 1}, "rise_in_the_cell's_pressure_on_insertion_GPa": 1.58, "estimated_change_at_a_relaxed_volume_eV": {"solution_energy": -0.03, "barrier": -0.12}, "at_the_top": {"neighbours": {"C": {"count": 2, "shortest_Å": 2.13, "mean_Å": 2.14}, "W": {"count": 10, "shortest_Å": 2.47, "mean_Å": 2.78}}, "charge_e": -0.1, "volume_Å³": 15.1, "moment_μB": 0.0, "atoms_near": "C -0.59 1.41 1.48; C 0.64 -0.67 -1.95; W -2.03 -1.39 -0.13; W 1.59 1.82 0.95; W 2.43 -0.87 -0.46; W 0.54 -2.45 0.98; W -1.24 -0.59 2.39; W -1.21 0.41 -2.49; W -0.58 2.64 -0.73; W 1.54 1.18 -2.06; W 0.00 -2.60 -1.66; W 1.92 -0.63 2.49; C -2.38 1.89 -1.50; C 3.23 0.49 1.01; C -3.08 -0.02 1.61; C 1.60 3.02 -1.12"}, "moving_most_across_the_top": "C, 5.9 Å from the guest", "at_the_end": {"neighbours": {"C": {"count": 2, "shortest_Å": 2.13, "mean_Å": 2.14}, "W": {"count": 10, "shortest_Å": 2.46, "mean_Å": 2.79}}, "charge_e": -0.15, "volume_Å³": 15.1, "moment_μB": 0.0}, "jump_Å": 2.47, "neighbours_left_behind": 9, "other_atoms_that_moved_over_1_Å": ["W 2.3"], "band": [[0.0, 0.0], [0.2, 0.26], [0.6, 2.09], [0.6, 1.27], [1.3, 1.47], [2.4, 1.64], [2.5, 1.92], [2.5, 2.99], [2.5, 2.9]], "band's_warnings": ["neb_end_point"], "other_bands'_tops_eV": ["3.93", "3.59 (unfinished)", "3.93 (unfinished)", "4.81 (unfinished)"], "moved_with_spin": false, "rise_in_the_cell's_pressure_from_start_to_top_GPa": 1.83}, "notes_on_the_results": {"doubts": ["The motion across the top is chiefly that of other atoms, so the barrier of the hopping atom's own step may differ."]}}, {"cell": 2, "solution_energy_eV": {"r²SCAN": 0.07, "PBEsol": -0.15, "RPBE": 0.1}, "barrier_eV": {"r²SCAN": 1.96, "PBEsol": 2.13, "RPBE": 1.88}, "top_over_the_element_eV": {"r²SCAN": 2.03, "PBEsol": 1.99, "RPBE": 1.98}, "end_over_start_eV": {"r²SCAN": 1.46, "PBEsol": 1.46, "RPBE": 1.4}, "log10_of_the_hop's_rate_per_s": {"100 °C": {"r²SCAN": -13.6, "PBEsol": -15.9, "RPBE": -12.5, "spread": 3.4}, "400 °C": {"r²SCAN": -1.5, "PBEsol": -2.8, "RPBE": -0.9, "spread": 1.9}}, "in_r²SCAN": {"start's_distance_from_the_void_Å": 0.7, "at_the_start": {"neighbours": {"C": {"count": 3, "shortest_Å": 2.09, "mean_Å": 2.21}, "W": {"count": 10, "shortest_Å": 2.58, "mean_Å": 2.85}}, "charge_e": 0.11, "volume_Å³": 14.4, "moment_μB": 0.0}, "host_atoms_displaced_over_1_Å_at_the_start": {"C": 1}, "rise_in_the_cell's_pressure_on_insertion_GPa": 2.23, "estimated_change_at_a_relaxed_volume_eV": {"solution_energy": -0.06, "barrier": -0.12}, "at_the_top": {"neighbours": {"C": {"count": 3, "shortest_Å": 2.06, "mean_Å": 2.17}, "W": {"count": 10, "shortest_Å": 2.63, "mean_Å": 2.99}}, "charge_e": 0.45, "volume_Å³": 15.5, "moment_μB": 0.0, "atoms_near": "C -0.10 0.23 -2.04; C 2.00 -0.68 -0.59; C -1.96 1.10 0.28; W 1.21 -2.26 0.56; W -2.39 -0.84 0.99; W 1.97 1.22 -1.47; W 1.40 1.77 1.58; C 1.13 2.65 -0.30; C -1.01 -2.63 0.85; W -0.37 -1.38 2.64; W -2.49 0.40 -1.65; W -1.35 1.59 2.23; C 0.34 0.70 3.05; W 1.39 -1.51 -2.43; W -1.46 3.02 -0.35; W 3.26 0.19 0.87"}, "moving_most_across_the_top": "W, 2.8 Å from the guest", "at_the_end": {"neighbours": {"C": {"count": 4, "shortest_Å": 2.18, "mean_Å": 2.21}, "W": {"count": 10, "shortest_Å": 2.71, "mean_Å": 3.02}}, "charge_e": 0.6, "volume_Å³": 15.1, "moment_μB": 0.0}, "jump_Å": 2.58, "neighbours_left_behind": 6, "other_atoms_that_moved_over_1_Å": ["W 2.7"], "band": [[0.0, 0.0], [0.0, 0.19], [0.5, 0.83], [1.2, 1.43], [1.7, 1.85], [2.1, 2.1], [2.5, 1.41], [2.6, 1.47], [2.6, 1.65]], "band's_warnings": ["neb_end_point"], "other_bands'_tops_eV": ["2.83 (unfinished)", "3.23 (unfinished)", "3.95 (unfinished)"], "moved_with_spin": false, "rise_in_the_cell's_pressure_from_start_to_top_GPa": 1.5}}, {"cell": 3, "solution_energy_eV": {"r²SCAN": 0.59, "PBEsol": 0.26, "RPBE": 0.48}, "barrier_eV": {"r²SCAN": 2.47, "PBEsol": 2.63, "RPBE": 2.41}, "top_over_the_element_eV": {"r²SCAN": 3.06, "PBEsol": 2.89, "RPBE": 2.89}, "end_over_start_eV": {"r²SCAN": 2.25, "PBEsol": 2.53, "RPBE": 2.23}, "log10_of_the_hop's_rate_per_s": {"100 °C": {"r²SCAN": -20.5, "PBEsol": -22.7, "RPBE": -19.6, "spread": 3.1}, "400 °C": {"r²SCAN": -5.3, "PBEsol": -6.6, "RPBE": -4.9, "spread": 1.7}}, "in_r²SCAN": {"start's_distance_from_the_void_Å": 0.6, "at_the_start": {"neighbours": {"C": {"count": 2, "shortest_Å": 1.98, "mean_Å": 1.99}, "W": {"count": 10, "shortest_Å": 2.64, "mean_Å": 2.85}}, "charge_e": 0.04, "volume_Å³": 15.6, "moment_μB": 0.0}, "host_atoms_displaced_over_1_Å_at_the_start": {}, "rise_in_the_cell's_pressure_on_insertion_GPa": 2.38, "estimated_change_at_a_relaxed_volume_eV": {"solution_energy": -0.08, "barrier": -0.11}, "at_the_top": {"neighbours": {"C": {"count": 3, "shortest_Å": 2.1, "mean_Å": 2.18}, "W": {"count": 9, "shortest_Å": 2.39, "mean_Å": 2.88}}, "charge_e": 0.1, "volume_Å³": 14.9, "moment_μB": 0.0, "atoms_near": "C 1.65 0.31 -1.27; C -1.09 -0.89 -1.61; C -1.36 -0.91 1.62; W 1.12 1.00 1.86; W -1.33 1.30 -1.72; W 1.01 -1.67 -1.68; W 0.32 -2.42 1.13; W -1.95 1.14 1.50; W 1.83 2.33 -0.73; W 2.95 -0.81 0.23; W -0.57 3.30 0.51; W 0.94 1.10 -3.23"}, "moving_most_across_the_top": "the guest", "at_the_end": {"neighbours": {"C": {"count": 3, "shortest_Å": 2.03, "mean_Å": 2.11}, "W": {"count": 9, "shortest_Å": 2.41, "mean_Å": 2.84}}, "charge_e": 0.18, "volume_Å³": 14.5, "moment_μB": 0.0}, "jump_Å": 2.17, "neighbours_left_behind": 5, "other_atoms_that_moved_over_1_Å": ["C 1.4", "C 1.2"], "band": [[0.0, 0.0], [0.4, 0.33], [0.5, 0.42], [0.5, 0.74], [1.2, 1.95], [2.0, 2.62], [2.2, 2.43]], "other_bands'_tops_eV": ["2.75 (unfinished)", "3.13 (unfinished)", "3.40 (unfinished)", "3.54 (unfinished)", "3.84 (unfinished)", "3.87 (unfinished)"], "moved_with_spin": false, "rise_in_the_cell's_pressure_from_start_to_top_GPa": 1.32}}, {"cell": 3, "took_the_site_of_a_host_atom": "W", "solution_energy_eV": {"r²SCAN": 0.26, "PBEsol": 0.3, "RPBE": 0.23}, "barrier_eV": {"r²SCAN": 3.29, "PBEsol": 3.57, "RPBE": 3.31}, "top_over_the_element_eV": {"r²SCAN": 3.55, "PBEsol": 3.87, "RPBE": 3.54}, "end_over_start_eV": {"r²SCAN": 3.04, "PBEsol": 3.31, "RPBE": 3.17}, "log10_of_the_hop's_rate_per_s": {"100 °C": {"r²SCAN": -31.5, "PBEsol": -35.3, "RPBE": -31.9, "spread": 3.8}, "400 °C": {"r²SCAN": -11.5, "PBEsol": -13.6, "RPBE": -11.7, "spread": 2.1}}, "in_r²SCAN": {"start's_distance_from_the_void_Å": 2.4, "at_the_start": {"neighbours": {"C": {"count": 2, "shortest_Å": 2.0, "mean_Å": 2.02}, "W": {"count": 11, "shortest_Å": 2.58, "mean_Å": 2.87}}, "charge_e": 0.02, "volume_Å³": 15.0, "moment_μB": 0.0, "atoms_near": "C -1.61 -0.34 1.14; C 1.89 0.75 0.15; W 1.86 -1.28 1.26; W 0.83 -2.28 -1.22; W 1.37 1.44 -1.88; W -2.68 -0.30 -0.63; W 0.79 2.39 1.18; W -1.22 2.23 -1.18; W -0.94 -0.32 -2.63; W -0.97 -2.54 0.86; W -0.51 -0.36 2.83; W -2.22 1.74 1.32; W 3.33 -0.62 -0.82"}, "host_atoms_displaced_over_1_Å_at_the_start": {"C": 2, "W": 3}, "rise_in_the_cell's_pressure_on_insertion_GPa": 3.92, "estimated_change_at_a_relaxed_volume_eV": {"solution_energy": -0.21, "barrier": -0.11}, "at_the_top": {"neighbours": {"C": {"count": 2, "shortest_Å": 2.02, "mean_Å": 2.37}, "W": {"count": 9, "shortest_Å": 2.44, "mean_Å": 2.8}}, "charge_e": -0.26, "volume_Å³": 16.0, "moment_μB": 0.0, "atoms_near": "C 0.27 -1.99 -0.23; W 2.06 1.27 0.28; W -2.32 0.87 0.19; W -0.71 1.13 -2.18; W -0.11 -1.74 2.01; W -1.62 -1.60 -1.39; C 2.53 -0.46 -0.85; W 0.01 1.34 2.42; W -0.50 3.04 -0.02; W 2.24 -2.26 0.43; W 1.88 0.28 -2.68"}, "moving_most_across_the_top": "the guest", "at_the_end": {"neighbours": {"C": {"count": 1, "shortest_Å": 2.06, "mean_Å": 2.06}, "W": {"count": 9, "shortest_Å": 2.4, "mean_Å": 2.75}}, "charge_e": -0.39, "volume_Å³": 16.2, "moment_μB": 0.0}, "jump_Å": 1.96, "neighbours_left_behind": 7, "other_atoms_that_moved_over_1_Å": ["C 1.4", "W 1.2"], "band": [[0.0, 0.0], [0.2, 1.18], [0.4, 2.34], [0.4, 1.84], [0.4, 1.81], [0.8, 2.3], [1.0, 2.5], [1.1, 2.63], [1.4, 3.05], [1.8, 2.9], [2.0, 2.85]], "other_bands'_tops_eV": ["3.06", "3.53 (unfinished)", "6.02 (unfinished)", "6.62 (unfinished)"], "proposed_paths_that_gave_no_band": 1, "moved_with_spin": false, "rise_in_the_cell's_pressure_from_start_to_top_GPa": 0.94}}], "run_times": ["a search for paths on the learned potential PET-MAD-S 1.6 (109 atoms): 9,256 s on 16 vCPUs (AMD EPYC).", "r²SCAN relaxations and elastic bands in our DFT code, for a guest in a void, 22 runs (109 atoms): 27 to 195 s each on one H100.", "searches for saddles and their ends with a learned potential, and not DFT, 10 runs (109 atoms): 22 to 149 s each on one shared H100.", "a search for paths on the learned potential PET-MAD-S 1.6, 6 runs (109 atoms): 1,650 to 2,524 s each on 4 vCPUs (AMD EPYC, Intel Xeon).", "searches for lower electronic states, and single points in r²SCAN, PBEsol and RPBE, in our DFT code, 8 runs (108 to 109 atoms): 30 to 95 s each on one H100.", "r²SCAN relaxation of an element's crystal in our DFT code (2 atoms): 13 s on 8 vCPUs (AMD EPYC).", "PBEsol relaxation of an element's crystal in our DFT code (2 atoms): 9 s on 8 vCPUs (AMD EPYC).", "RPBE relaxation of an element's crystal in our DFT code (2 atoms): 10 s on 8 vCPUs (AMD EPYC).", "searches for lower electronic states, and single points in r²SCAN, PBEsol and RPBE, in our DFT code, 3 runs (108 atoms): 27 to 38 s each on one H200."]}